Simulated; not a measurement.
{"formula": "Tl3VS4", "space_group": "I-43m", "property": "infrared spectrum", "method": {"name": "r²SCAN+rVV10, from the harmonic vibrations at Γ and the Born charges, with the response to a field in r²SCAN", "program": "dft", "known_error": "In our tests of r²SCAN on 200 measured infrared and Raman lines of 41 crystals, half of the frequencies were within 1.6% and nine in ten within 7%, soft ones worst, but no intensity was compared with a measurement."}, "notes": ["By symmetry, the optical modes are A1 + E, seen in Raman spectra alone; 4T2, seen in both Raman and infrared spectra; and 2T1, seen in neither.", "Only a few kinds of bond are examined in naming a mode's motion, so it may also stretch others.", "The lines are at their harmonic, transverse frequencies. Stability away from Γ wasn't calculated. Intensities are areas, averaged over directions and for a mole of the formula as it's written. A relative one has the largest as 100, and is null where symmetry forbids the line. Only the main shares of the kinetic energy are given.", "The values leave out spin–orbit coupling.", "The remaining notes are on the crystal's structure and ground state.", "The gap in r²SCAN+rVV10 is typically 20 to 30% too narrow, by our tests."], "caution": "Some of these results are doubtful; see the notes after them.", "values": {"infrared_active_lines": 4, "strongest_line_cm-1": 472, "its_intensity_km_per_mol": 1173, "total_intensity_km_per_mol": 2192, "highest_polar_longitudinal_frequency_cm-1": 486, "lines": [{"frequency_cm-1": 33, "symmetry": "T2", "relative_intensity": 0, "raman_active": true, "kinetic_energy": "Tl 92%"}, {"frequency_cm-1": 37, "symmetry": "T1", "relative_intensity": null, "raman_active": false, "kinetic_energy": "Tl 91%"}, {"frequency_cm-1": 84, "symmetry": "T2", "relative_intensity": 86, "raman_active": true, "kinetic_energy": "S 47%, Tl 30%, V 23%", "motion": "shifts VS₄ groups"}, {"frequency_cm-1": 134, "symmetry": "T1", "relative_intensity": null, "raman_active": false, "kinetic_energy": "S 91%", "motion": "turns VS₄ groups"}, {"frequency_cm-1": 169, "symmetry": "E", "relative_intensity": null, "raman_active": true, "kinetic_energy": "S 100%", "motion": "bends VS₄ groups"}, {"frequency_cm-1": 192, "symmetry": "T2", "relative_intensity": 0, "raman_active": true, "kinetic_energy": "S 87%", "motion": "bends VS₄ groups"}, {"frequency_cm-1": 403, "symmetry": "A1", "relative_intensity": null, "raman_active": true, "kinetic_energy": "S 100%", "motion": "stretches V–S symmetrically"}, {"frequency_cm-1": 472, "symmetry": "T2", "relative_intensity": 100, "raman_active": true, "kinetic_energy": "V 55%, S 45%", "motion": "stretches V–S antisymmetrically"}]}, "structure": {"cell": {"a": 7.503}, "sites": [["Tl", "6b", 0, 0.5, 0.5], ["V", "2a", 0, 0, 0], ["S", "8c", 0.1657, 0.1657, 0.1657]], "relaxed_in": "r²SCAN+rVV10", "starting_structure": "a measured one from the Crystallography Open Database"}, "ground_state": {"method": "r²SCAN+rVV10", "program": "dft", "energy_above_hull_meV_per_atom": 0, "magnetic_order": "none"}, "notes_on_the_results": {"notes": ["The second strongest line, at 84 cm⁻¹, is 86% as strong as the strongest, so a small error could make them change places.", "The Born charges, as means over directions and each element's atoms, are 2.19 for Tl, 1.46 for V and −2.01 for S. A line's dipole needn't follow from the mean Born charges, since their principal values run from 1.34 to 3.88 for Tl and from −3.36 to −1.33 for S. A flat surface's strongest phonon polariton, at which the permittivity is −1, lies at 485 cm⁻¹."]}, "run_times": {"this_property": ["r²SCAN+rVV10 finite-difference Γ-point phonons with their ground state (8 atoms, 5×5×5 k-mesh): 21 s on 16 vCPUs (AMD EPYC).", "r²SCAN DFPT permittivity and Born charges with their ground state (8 atoms, 5×5×5 k-mesh, further k-points of its own for the field's response): 11 s on 4 vCPUs (AMD EPYC).", "Together these used 6.3 vCPU-minutes."]}}